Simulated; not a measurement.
{"formula": "CeCm5N6", "space_group": "C2/m", "property": "relaxed structure and formation energy", "method": {"name": "r²SCAN", "program": "dft", "known_error": "On compounds of Pa to Cm in our tests, with or without rVV10, it missed over 50 measured formation enthalpies by 0.07 to 0.08 eV per atom and 147 volumes by 2.2% on average."}, "notes": ["DFT took every step of the relaxation. No distortion of lower symmetry was looked for, except any that an order of spins or orbitals brings, so the crystal may be unstable against one.", "The values with spin–orbit coupling rest on a further run, with no atom moved and the spins started along c. All the others leave it out. With Pa to Cm we haven't tested the coupling's effect on the formation energy against measurement, and it can differ much between functionals and between programs.", "The hull is built from a list of measured and predicted phases of these elements, in the same method. Most of those were relaxed by a learned potential and then loosely by DFT, which in a few left the potential's cell as it was.", "In our tests the cohesive energies of Th to Cm missed by up to 1 eV per atom.", "The density takes Cm's mass number as 247.", "The states at the Fermi level are averaged over about 0.1 eV.", "A label such as Cm1 counts that element's sites, in the structure's order.", "The formation energy is relative to fcc Ce, antiferromagnetic distorted double hcp Cm and N₂ molecules.", "Our list of phases has no other structure of this formula, so none was compared.", "Nearly all the compounds of Cm from which the hull is built are copies of like elements' compounds, so a missing competing phase is likelier than usual.", "r²SCAN leaves the 4f electron of trivalent Ce at the Fermi level, which can make an insulator a metal. A partly filled 4f shell has several states in r²SCAN, and a calculation can end in one that is up to 0.1 eV per atom above the lowest.", "Curium has no stable isotope, so this crystal is radioactive.", "r²SCAN can choose the wrong magnetic order in a metal."], "structure": {"cell": {"a": 6.161, "b": 10.67, "c": 6.171, "beta": 109.43}, "sites": [["Ce", "2a", 0, 0, 0], ["Cm", "2d", 0, 0.5, 0.5], ["Cm", "4g", 0, 0.3335, 0], ["Cm", "4h", 0, 0.167, 0.5], ["N", "4i", 0.2452, 0, 0.7535], ["N", "8j", 0.2461, 0.1637, 0.2471]], "relaxed_in": "r²SCAN", "before_relaxation": {"source": "a guess, made by putting other elements into another crystal's structure, with its cell estimated from like compounds, by learned potentials and a fit to DFT's volumes", "space_group": "C2/m", "cell": {"a": 6.205, "b": 10.743, "c": 6.207, "beta": 109.49}, "sites": [["Ce", "2a", 0, 0, 0], ["Cm", "2d", 0, 0.5, 0.5], ["Cm", "4g", 0, 0.3335, 0], ["Cm", "4h", 0, 0.1666, 0.5], ["N", "4i", 0.2431, 0, 0.7551], ["N", "8j", 0.2442, 0.1624, 0.2458]]}}, "values": {"formation_energy_eV_per_atom": -1.597, "energy_above_hull_meV_per_atom": 0, "cohesive_energy_eV_per_atom": 5.9, "band_gap_eV": 0.0, "states_at_fermi_level_per_eV_per_atom": 0.24, "unenhanced_sommerfeld_coefficient_mJ_per_K2_per_mol_of_atoms": 0.56, "density_g_per_cm3": 12.67, "volume_Å3_per_atom": 15.94, "magnetic_order": "antiferromagnetic", "kind_of_order_is_decided_in_this_method": true, "net_moment_μB_per_formula_unit": 0.0, "formation_energy_with_spin_orbit_eV_per_atom": -1.601, "band_gap_with_spin_orbit_eV": 0.0, "states_at_fermi_level_with_spin_orbit_per_eV_per_atom": 0.24, "dimensions_of_bonding": 3, "is_polar": false, "nearest_neighbours_Å": {"Ce–N": 2.47, "Cm–N": 2.51}, "neighbours": {"Ce": "6 N (2 at 2.47 and 4 at 2.48 Å) and 12 Cm at 3.56 Å [CeN₆ octahedron]", "Cm1": "6 N (4 at 2.51 and 2 at 2.56 Å), 10 Cm (2 at 3.55 and 8 at 3.56 Å) and 2 Ce at 3.56 Å [CmN₆ octahedron]", "Cm2": "6 N at 2.52 Å, 9 Cm (1 at 3.55 and 8 at 3.56 Å) and 3 Ce at 3.56 Å [CmN₆ octahedron]", "Cm3": "6 N (2 at 2.51, 2 at 2.52 and 2 at 2.55 Å), 10 Cm (3 at 3.55 and 7 at 3.56 Å) and 2 Ce at 3.56 Å [CmN₆ octahedron]", "N1": "1 Ce at 2.47 Å and 5 Cm (4 at 2.52 and 1 at 2.56 Å)", "N2": "1 Ce at 2.48 Å and 5 Cm (2 at 2.51, 2 at 2.52 and 1 at 2.55 Å)"}, "lowest_mixture_of_other_formulas": [{"formula": "CeCm4N5", "space_group": "R-3m", "share_of_atoms": 0.833, "formation_energy_eV_per_atom": -1.6, "structure_is_by_analogy": true}, {"formula": "CmN", "space_group": "Fm-3m", "share_of_atoms": 0.167, "formation_energy_eV_per_atom": -1.573, "structure_is_by_analogy": true}], "energy_above_that_mixture_meV_per_atom": -1}, "notes_on_the_results": {"notes": ["Through its 6 N, Ce shares edges with 12 Cm, and corners with 6 Cm. Through their 6 N, Cm1 and Cm3 each share edges with 2 Ce and 10 Cm, and corners with 2 Ce and 4 Cm (Cm–N–Cm 178°). Through its 6 N, Cm2 shares edges with 3 Ce and 9 Cm, and corners with 6 Cm (Cm–N–Cm 178°).", "The relaxed crystal is itself among the listed phases, one built by analogy with a form of CeSm₅N₆."]}, "run_times": {"relaxation_and_ground_state": ["r²SCAN single point (12 atoms, 60 k-points, spin-polarised): 90 s on 4 vCPUs (Intel Xeon).", "r²SCAN single point, 51 runs (spin-polarised): from 29 s (12 atoms, 252 k-points, light settings) to 8.7 min (24 atoms, 256 k-points) on 16 vCPUs, summing to 1.8 h.", "r²SCAN relaxation, 3 runs (spin-polarised): from 2.2 min (12 atoms, 6×6×6 k-mesh, 6 steps) to 18 min (24 atoms, 108 k-points, 7 steps) on 16 vCPUs, summing to 34 min.", "r²SCAN single point with band energies (24 atoms, 256 k-points, bands at 180 k-points, spin-polarised): 6.1 min on 16 vCPUs (AMD EPYC).", "r²SCAN single point with density of states (24 atoms, 54 k-points, 432-point k-mesh for the density of states, spin-polarised): 2.4 min on 16 vCPUs (AMD EPYC).", "r²SCAN+SOC single point with density of states (24 atoms, 54 k-points, 432-point k-mesh for the density of states): 50 min on 16 vCPUs (Intel Xeon).", "Together these used 54 vCPU-hours."]}}